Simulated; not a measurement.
{"formula": "KThF5", "space_group": "C2/c", "property": "effective masses", "method": {"name": "r²SCAN without spin–orbit coupling or phonons, as the bare bands' conductivity masses, averaged over each edge's carriers at 300 K", "program": "The DFT code and BoltzTraP2 26.3.1"}, "notes": ["A carrier's mass is the harmonic mean over directions.", "The distance to the next band is the least at one k-point, among the states within 0.1 eV of the edge.", "A density-of-states mass gives the effective density of states at 300 K, and can lie under the conductivity mass where a band isn't parabolic.", "Values are capped at 50 mₑ. A heavier mass is only rough, and the interpolation's noise can make it far too light.", "In reality an actinide's 5f bands are much changed by spin–orbit coupling and by correlation, which are left out, so the figures for any edge that is made of them are only a rough guide.", "Coordinates of k are in the reciprocal axes of the conventional cell.", "The remaining notes are on the crystal's structure and ground state.", "The gap of a halide in r²SCAN is typically 25 to 35% too narrow, by our tests.", "With spin–orbit coupling a gap in r²SCAN is usually too narrow, so it needn't be nearer the real one than the gap without."], "caution": "Some of these results are doubtful; see the notes after them.", "values": {"electron_mass_mₑ": 19, "electron_masses_by_direction_mₑ": {"along c": 6.9, "normal to the bc plane": "over 50", "along b": "over 50"}, "electron_density_of_states_mass_mₑ": 16, "effective_density_of_conduction_states_at_300_K_per_cm3": 1.6e+21, "conduction_bottom_at": "zone-boundary point k = (0.5, 0.5, 0)", "distance_to_the_next_conduction_band_eV": 0.04, "hole_mass_mₑ": 7.4, "hole_masses_by_direction_mₑ": {"along c": 4.4, "along b": 8.3, "normal to the bc plane": 17}, "hole_density_of_states_mass_mₑ": 10, "effective_density_of_valence_states_at_300_K_per_cm3": 8.4e+20, "valence_top_at": "near k = (0.38, 0, 0.3)", "distance_to_the_next_valence_band_eV": 0.01}, "structure": {"cell": {"a": 4.555, "b": 16.804, "c": 6.051, "beta": 93.05}, "sites": [["K", "4e", 0, 0.1821, 0.25], ["Th", "4e", 0, 0.4211, 0.25], ["F", "4e", 0, 0.8847, 0.25], ["F", "8f", 0.0125, 0.3207, 0.0111], ["F", "8f", 0.2316, 0.4682, 0.5927]], "relaxed_in": "r²SCAN", "starting_structure": "a calculated one from the Alexandria database"}, "ground_state": {"method": "r²SCAN", "program": "dft", "energy_above_hull_meV_per_atom": 34, "magnetic_order": "none"}, "notes_on_the_results": {"notes": ["Electrons, whose edge lies at the zone-boundary point k = (0.5, 0.5, 0): 6.90 mₑ along c, 60 normal to the bc plane and 2600 along b, with a harmonic mean of 18.5. Their density-of-states mass, with all bands and valleys, is 16.2 mₑ. At the edge's own wavevector, the next band lies 0.14 eV higher. Among the states within 0.1 eV of the edge, that vertical distance falls to about 0.04 eV.", "HSE06 puts the conduction bottom at Γ, so the electrons' masses may differ from these."], "on_the_method": {"known_error": "We have no test on bands as narrow as its electrons' and holes', whose masses depend strongly on the functional, and whose real carriers often hop as small polarons."}}, "run_times": {"this_property": ["r²SCAN single point with band energies, 5 runs (14 atoms, 40 k-points): from 7 s (bands at 78 k-points) to 19 s (bands at 320 k-points) on 16 vCPUs (Intel Xeon), summing to 68 s.", "r²SCAN single point with band energies (14 atoms, 40 k-points, bands at 2 k-points): 8 s on 4 vCPUs (Intel Xeon).", "BoltzTraP2, band interpolation and Boltzmann transport (14 atoms, 18 bands, 598 irreducible k-points): 9 s on 4 vCPUs (AMD EPYC).", "Together these used 19 vCPU-minutes."]}}